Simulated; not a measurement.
{"formula": "La2CuAlS5", "space_group": "Cmc2_1", "property": "lattice thermal conductivity", "of": {"temperature_K": 600}, "method": {"name": "the phonons' Boltzmann equation with three-phonon, four-phonon and isotope scattering, and wave-like tunnelling between branches, on forces from r²SCAN", "program": "The DFT code, phono3py 4.13 and FourPhonon 1.3, with our own scripts for the force constants", "known_error": "In our test of r²SCAN near 300 K on 7 crystals with such strongly damped phonons, it was typically a factor of 1.4 from the measured value, and mostly too low."}, "notes": ["The crystal is taken as perfectly ordered, and any mixing of its elements on one kind of site, as in a solid solution, would usually lower the conductivity, and greatly if their masses differ widely.", "The conductivity is a mean over directions, for the perfect lattice as it is at 0 K, whether or not that survives to this temperature.", "The force constants were fitted to the forces in 78 randomly displaced supercells, with Born charges found by perturbation theory with r²SCAN.", "The strongest bonds set the cubic forces' share, which says little of a loosely held atom.", "The carriers' medians are weighted by the heat that each mode carries, and that of the free path needn't be the product of the other two. These medians follow whichever modes still carry the heat, so more scattering can raise them.", "The carriers' speed along a direction is only its part that way, and the figures that name no direction are of the mean.", "Branches are counted from the lowest at each wavevector.", "The phonons' mesh has 390 wavevectors, and a listed mode's share of the heat is that of all its equivalent wavevectors together. The modes nearest Γ also stand for the longer waves that the mesh misses, so their shares, and those of the lowest frequencies, depend on the mesh. The four-phonon rates are sampled at random, so the lifetime and share of a mode that is scattered mostly that way can be far off.", "Tunnelling between branches is in the conductivity, and is left out of the shares of the heat and of the medians.", "An element's sites are numbered in the order in which the structure lists them.", "Wavevectors q are in the reciprocal axes of the conventional cell. After ≡ comes the shortest equivalent one.", "The remaining notes are on the crystal's structure and ground state.", "r²SCAN puts Cu's and Ag's filled d levels too high, so such a compound's gap is typically 0.6 to 1.1 eV too narrow, and can close."], "caution": "Some of these results are doubtful; see the notes after them.", "structure": {"cell": {"a": 3.991, "b": 17.136, "c": 11.165}, "sites": [["La", "4a", 0, 0.1146, 0], ["La", "4a", 0, 0.12, 0.3807], ["Cu", "4a", 0, 0.2436, 0.5925], ["Al", "4a", 0, 0.4058, 0.2127], ["S", "4a", 0, 0.0414, 0.6376], ["S", "4a", 0, 0.3057, 0.3497], ["S", "4a", 0, 0.3107, 0.0467], ["S", "4a", 0, 0.3573, 0.6876], ["S", "4a", 0, 0.4915, 0.3892]], "relaxed_in": "r²SCAN", "starting_structure": "a calculated one from the Alexandria database"}, "values": {"conductivity_W_per_m_K": 0.99, "conductivity_by_axis_W_per_m_K": {"a": 1.5, "b": 0.68, "c": 0.82}, "isotopically_pure_conductivity_W_per_m_K": 0.99, "conductivity_in_100_nm_grains_W_per_m_K": 0.88, "conductivity_by_axis_within_one_100_nm_grain_W_per_m_K": {"a": 1.3, "b": 0.58, "c": 0.72}, "frequency_below_which_heat_is_carried_in_100_nm_grains_cm-1": {"50%": 60, "90%": 179}, "percent_of_heat_by_the_lowest_three_branches_in_100_nm_grains": 47, "lattice_thermal_diffusivity_mm2_per_s": 0.52, "isochoric_heat_capacity_MJ_per_m3_K": 1.91, "heat_carriers": {"median_free_path_nm": 6.9, "median_speed_km_per_s": 2.3, "median_lifetime_ps": 2.6, "percent_of_heat_capacity_that_carries_half_the_heat": 0.83}, "heat_carriers_along_the_best_direction": {"median_speed_km_per_s": 1.7, "median_lifetime_ps": 2.0, "percent_of_heat_capacity_that_carries_half_the_heat": 1.4}, "heat_carriers_along_the_worst_direction": {"median_speed_km_per_s": 2.2, "median_lifetime_ps": 6.8, "percent_of_heat_capacity_that_carries_half_the_heat": 0.09}, "frequency_below_which_heat_is_carried_cm-1": {"50%": 50, "90%": 169}, "percent_of_heat_by_frequency_cm-1": {"0 to 50": 50, "50 to 100": 27, "100 to 150": 10, "150 to 200": 7, "200 to 250": 2, "250 to 300": 1, "over 300": 4}, "percent_of_heat_by_branch": {"1": 16, "2": 22, "3": 16, "4": 4, "5": 3, "6": 2, "7 to 54": 37}, "modes_that_carry_the_most_heat": [{"branch": 2, "at": "q = (0, 1/3, 0)", "equivalent_wavevectors": 2, "frequency_cm-1": 21, "speed_km_per_s": 3.1, "lifetime_ps": 27, "percent_of_heat": 3.9}, {"branch": 1, "at": "q = (1/13, 0, 0)", "equivalent_wavevectors": 2, "frequency_cm-1": 21, "speed_km_per_s": 3.1, "lifetime_ps": 22, "percent_of_heat": 3.2}, {"branch": 2, "at": "q = (0, 0, 1/5)", "equivalent_wavevectors": 2, "frequency_cm-1": 19, "speed_km_per_s": 3.1, "lifetime_ps": 22, "percent_of_heat": 3.0}, {"branch": 2, "at": "q = (0, 1/3, 1/5)", "equivalent_wavevectors": 4, "frequency_cm-1": 28, "speed_km_per_s": 3.0, "lifetime_ps": 12, "percent_of_heat": 2.8}, {"branch": 2, "at": "q = (1/13, 0, 0)", "equivalent_wavevectors": 2, "frequency_cm-1": 21, "speed_km_per_s": 3.1, "lifetime_ps": 17, "percent_of_heat": 2.4}, {"branch": 1, "at": "q = (1/13, 0, 1/5)", "equivalent_wavevectors": 4, "frequency_cm-1": 25, "speed_km_per_s": 2.8, "lifetime_ps": 11, "percent_of_heat": 2.2}, {"branch": 3, "at": "q = (1/13, 0, 0)", "equivalent_wavevectors": 2, "frequency_cm-1": 37, "speed_km_per_s": 5.2, "lifetime_ps": 5.0, "percent_of_heat": 2.1}, {"branch": 2, "at": "q = (1/13, 0, 1/5)", "equivalent_wavevectors": 4, "frequency_cm-1": 25, "speed_km_per_s": 2.6, "lifetime_ps": 12, "percent_of_heat": 2.0}], "heat_capacity_weighted_anharmonic_linewidth_percent_of_frequency": 6.1, "cubic_forces_at_classical_thermal_displacements_percent_of_harmonic": 26, "four_phonon_percent_of_heat_carrying_phonons_scattering": 18, "tunnelling_percent_of_conductivity": 28}, "ground_state": {"method": "r²SCAN", "program": "dft", "energy_above_hull_meV_per_atom": 41, "magnetic_order": "none"}, "notes_on_the_results": {"notes": ["The conductivity would be 21% higher without four-phonon scattering, and 1% lower in the relaxation-time approximation.", "Our own correction for the longest sound waves, which phono3py's mesh samples poorly, gives 10% of the conductivity.", "The grains' walls are taken to scatter every phonon. The conductivity in grains includes 0.27 W/(m K) of tunnelling, which was calculated again with the walls' scattering added to the modes' widths. The values by axis within one grain include tunnelling.", "Tunnelling isn't calculated again for the mean values without four-phonon scattering and with one isotope of each element, but is held at 0.27 W/(m K).", "By the fitted force constants, the lowest optical mode at Γ is 48 cm⁻¹, with 47% of its kinetic energy on La (37% on La1 and 10% on La2) and 43% on Cu; and the lowest mode of the waves that double the cell, at the zone-boundary point q = (1, 0, 0) ≡ (0, 1, 0), is 30 cm⁻¹, with 47% of its kinetic energy on La (30% on La2 and 17% on La1) and 44% on Cu. Under 40 cm⁻¹ the fit can be off by tens of cm⁻¹, and can hide a weak instability. A mode can be low because its atoms are heavy, so these shares needn't show which atom is held most loosely.", "At 600 K its phonons are strongly damped. Heat then also shifts their frequencies, which is left out, and can change the value by a third or more.", "A separate calculation of its harmonic spectrum, by frozen waves, found no imaginary mode at its own wavevectors."]}, "run_times": {"this_property": ["Drawing of randomly displaced supercells: 2 s on 4 vCPUs (AMD EPYC).", "r²SCAN single point, 82 runs: from 13 s (72 atoms, 4 k-points) to 61 s (90 atoms, 12 k-points) on 16 vCPUs (AMD EPYC), summing to 33 min.", "r²SCAN DFPT permittivity and Born charges with their ground state (18 atoms, 40 k-points, further k-points of its own for the field's response): 57 s on 16 vCPUs (AMD EPYC).", "phono3py and FourPhonon, phonon Boltzmann transport with three-phonon scattering and randomly sampled four-phonon processes, after a fit of force constants to given forces (18 atoms, 390 three-phonon q-points): 4.8 min on 16 vCPUs (AMD EPYC).", "Together these used 10 vCPU-hours."]}}